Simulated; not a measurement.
{"formula": "K2CdPb", "space_group": "Cmcm", "property": "band gap", "method": {"name": "HSE06, without phonons or spin–orbit coupling, but for the values that name the coupling", "program": "our DFT code"}, "notes": ["The change that spin–orbit coupling makes to the gap is from HSE06 made self-consistent with it.", "In our tests on 16 gaps under 4 eV, HSE06 with the coupling was 0.2 eV narrower than measured on average, and it can be 1 eV narrower in an ionic crystal.", "Coordinates of k are in the reciprocal axes of the conventional cell.", "The remaining notes are on the crystal's structure and ground state.", "A measured crystal that otherwise matches it is reported with a distortion to a lower symmetry, which the calculated one lacks.", "The crystal's relaxation began in space group Ama2 with 8 atoms in the primitive cell, and ended within 0.03 Å of the higher symmetry of space group Cmcm.", "The ground state's two gaps alone don't show whether spin–orbit coupling has inverted the bands."], "caution": "Some of these results are doubtful; see the notes after them.", "structure": {"cell": {"a": 11.027, "b": 8.646, "c": 6.504}, "sites": [["K", "8g", 0.1736, 0.354, 0.25], ["Cd", "4a", 0, 0, 0], ["Pb", "4c", 0, 0.7285, 0.25]], "relaxed_in": "r²SCAN", "starting_structure": "a measured one from the Crystallography Open Database"}, "values": {"band_gap_eV": 0.21, "gap_type": "indirect", "valence_top_at": "zone-boundary point k = (1, 0, 0)", "conduction_bottom_at": "Γ", "least_direct_gap_eV": 0.43, "least_direct_gap_at": "zone-boundary point k = (1, 0, 0)", "band_gap_with_spin_orbit_eV": 0.36, "least_direct_gap_with_spin_orbit_eV": 0.59}, "ground_state": {"method": "r²SCAN", "program": "our DFT code", "energy_above_hull_meV_per_atom": 0, "band_gap_eV": 0.12, "band_gap_with_spin_orbit_eV": 0.24, "magnetic_order": "none"}, "repeats": [{"of": "relaxation and ground state", "report": ["VASP relaxed K₂CdPb again in r²SCAN, from our DFT code's structure but with its own starting spins, with VASP's own PAW files and energies of the elements. Our DFT code's values are in brackets.", "It has space group Cmcm, with a = 11.005 Å (11.027 Å), b = 8.659 Å (8.646 Å), c = 6.498 Å (6.504 Å), and no atom shifted by more than 0.007 Å within the cell.", "Formation energy: −0.276 eV per atom (−0.276).", "Volume: 38.70 Å³ per atom (38.76).", "Gap in HSE06: 0.20 eV (0.21).", "Gap in r²SCAN: 0.11 eV (0.12).", "For the gap, VASP ran HSE06 on a coarse k-mesh. Its gap is corrected by the change in our DFT code's from that mesh to the ground state's, which is −0.02 eV."], "run_times": {"this_calculation": ["The learned potential PET-OMat, finite-difference Hessian to precondition DFT's relaxation, 2 runs (8 atoms): 7 s each on 4 vCPUs (AMD EPYC).", "Our DFT code, HSE06 single point with band energies (8 atoms, 8 k-points, bands at 2 k-points): 9 s on 16 vCPUs (AMD EPYC)."]}}], "notes_on_the_results": {"notes": ["In so narrow a gap the coupling may have inverted the bands, which this calculation doesn't check."], "on_the_method": {"known_error": "In our tests on 27 semiconductors to which it gave under 1 eV, HSE06 missed the measured gap by 0.2 eV on average."}}, "run_times": {"this_property": ["Our DFT code, HSE06 single point with band energies, 6 runs (8 atoms): from 16 s (3×3×3 k-mesh, bands at 5 k-points) to 35 s (60 k-points, bands at 5 k-points) on 16 vCPUs (AMD EPYC), summing to 2.2 min.", "Our DFT code, HSE06+SOC single point with band energies, 3 runs (8 atoms, 36 k-points): from 1.8 min (bands at 3 k-points) to 2.1 min (bands at 4 k-points) on 32 vCPUs (AMD EPYC), summing to 5.8 min.", "Together these used 3.7 vCPU-hours."]}}